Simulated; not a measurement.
{"formula": "Sr6Co3ScO12", "space_group": "P1", "property": "phonon spectrum", "method": {"name": "harmonic phonons by finite displacements in r²SCAN+U", "program": "Our DFT code for the forces and phonopy 4.13 for the interpolation, with our own scripts for the force constants and sums", "known_error": "In our tests of r²SCAN, 11 of 136 crystals with a measured structure had an imaginary mode, and in 7 crystals whose lowest mode was at 20i to 73i cm⁻¹, VASP's lay within 9 cm⁻¹ of it."}, "notes": ["The force constants are from frozen waves at 8 distinct wavevectors, on a superlattice that is at least 13 Å across.", "The LO–TO splitting is from Born charges and ε∞ found by perturbation theory in our DFT code with PBEsol+U, on the crystal as relaxed in PBEsol+U, with a U of 3.32 eV on Co, so the longitudinal modes and the highest frequency are less sure than the rest.", "The optical frequencies at Γ are without the shift of the longitudinal modes.", "The zone's boundary is listed only where a wave doubles the cell.", "The dispersion's lines are in the reciprocal axes of the conventional cell, and run from Γ up to the wave that doubles the primitive cell. A point with * is interpolated, which is least sure for the lowest branches, and can make a real mode imaginary. At ζ = 0 the longitudinal modes have their shift for that direction.", "A negative frequency is an imaginary one.", "Wavevectors q are in the reciprocal axes of the conventional cell.", "The remaining notes are on the crystal's structure and ground state.", "In our tests on oxides, the gap in r²SCAN with a U missed measured ones by 0.5 eV on average, and was about as often too wide as too narrow.", "r²SCAN+U can choose the wrong magnetic order, or give one to a crystal that really has none.", "With a U, an order of the d orbitals can distort a crystal far more than it really does."], "caution": "Some of these results are doubtful; see the notes after them.", "structure": {"cell": {"a": 6.563, "b": 6.576, "c": 6.587, "alpha": 93.36, "beta": 93.43, "gamma": 93.48}, "sites": [["Sr", "1a", 0, 0, 0], ["Sr", "1a", 0.1294, 0.8692, 0.5035], ["Sr", "1a", 0.3663, 0.3647, 0.266], ["Sr", "1a", 0.4982, 0.2353, 0.7648], ["Sr", "1a", 0.6316, 0.7346, 0.6346], ["Sr", "1a", 0.8701, 0.4957, 0.1319], ["Co", "1a", 0.2476, 0.6141, 0.8838], ["Co", "1a", 0.752, 0.1164, 0.3846], ["Co", "1a", 0.9969, 0.3717, 0.6306], ["Sc", "1a", 0.4996, 0.8657, 0.134], ["O", "1a", 0.0316, 0.2066, 0.3488], ["O", "1a", 0.1568, 0.3349, 0.9172], ["O", "1a", 0.2143, 0.7084, 0.1668], ["O", "1a", 0.2752, 0.5183, 0.6035], ["O", "1a", 0.3427, 0.8975, 0.8473], ["O", "1a", 0.4678, 0.0234, 0.4205], ["O", "1a", 0.5319, 0.5798, 0.9759], ["O", "1a", 0.6564, 0.1519, 0.1018], ["O", "1a", 0.7224, 0.3972, 0.4798], ["O", "1a", 0.7849, 0.8328, 0.2919], ["O", "1a", 0.8452, 0.0866, 0.6641], ["O", "1a", 0.9672, 0.6483, 0.7919]], "relaxed_in": "r²SCAN+U (U = 2.3 eV on Co)", "starting_structure": "a guess, made by putting other elements into another crystal's structure, and relaxing or resizing it with learned potentials"}, "values": {"has_imaginary_modes": true, "most_imaginary_frequency_cm-1": -78, "most_imaginary_at": "q = (0, 1/2, 1/2)", "highest_frequency_cm-1": 624, "optical_frequencies_at_gamma_cm-1": [42, 118, 126, 126, 128, 131, 131, 134, 146, 153, 165, 169, 175, 177, 178, 183, 189, 202, 202, 205, 212, 226, 227, 230, 234, 244, 260, 271, 276, 284, 288, 312, 331, 341, 342, 357, 368, 400, 401, 403, 404, 407, 409, 423, 425, 433, 448, 451, 452, 497, 498, 502, 502, 506, 506, 516, 531, 536, 543, 545, 570, 582, 619], "highest_longitudinal_frequency_at_gamma_cm-1": 620, "frequencies_at_zone_boundary_cm-1": {"q = (0, 1/2, 1/2)": [-78, 96, 105, 113, 115, 117, 122, 125, 129, 131, 139, 146, 149, 158, 162, 168, 170, 174, 175, 192, 202, 204, 209, 212, 216, 225, 230, 232, 254, 262, 266, 271, 284, 305, 320, 334, 337, 344, 347, 370, 390, 395, 402, 409, 411, 416, 422, 435, 440, 444, 446, 469, 485, 490, 500, 504, 509, 523, 533, 546, 551, 556, 567, 582, 608, 624], "q = (1/2, 1/2, 0)": [-60, 96, 105, 112, 116, 117, 122, 123, 127, 133, 139, 146, 148, 157, 162, 167, 171, 175, 177, 193, 197, 203, 206, 214, 217, 227, 229, 233, 252, 259, 268, 270, 285, 303, 319, 332, 337, 345, 349, 370, 393, 398, 402, 407, 411, 417, 419, 435, 441, 444, 447, 470, 482, 495, 500, 501, 508, 522, 536, 544, 554, 556, 570, 582, 607, 623], "q = (0, 1/2, 0)": [-50, 83, 86, 96, 99, 122, 126, 130, 133, 139, 146, 149, 154, 155, 157, 162, 166, 178, 188, 194, 197, 204, 206, 212, 218, 226, 230, 233, 234, 238, 284, 286, 300, 306, 307, 325, 328, 368, 376, 380, 394, 394, 402, 405, 408, 419, 424, 428, 433, 439, 454, 469, 489, 495, 505, 507, 509, 521, 527, 530, 534, 548, 582, 600, 605, 609], "q = (1/2, 1/2, 1/2)": [-50, 113, 116, 119, 120, 123, 130, 139, 140, 142, 143, 147, 151, 151, 154, 164, 169, 181, 182, 193, 196, 199, 203, 205, 212, 215, 217, 224, 229, 235, 268, 283, 305, 311, 316, 320, 320, 365, 372, 378, 392, 393, 404, 405, 418, 420, 421, 426, 428, 437, 438, 451, 485, 486, 490, 498, 505, 532, 551, 559, 561, 572, 577, 579, 604, 609], "q = (0, 0, 1/2)": [40, 83, 85, 95, 103, 123, 125, 131, 134, 139, 143, 149, 152, 154, 158, 163, 168, 178, 186, 191, 196, 203, 209, 215, 219, 227, 229, 230, 235, 237, 278, 292, 302, 305, 308, 320, 329, 369, 377, 381, 393, 395, 402, 404, 407, 420, 422, 428, 434, 440, 455, 470, 491, 494, 504, 508, 508, 522, 527, 529, 532, 548, 582, 598, 605, 609], "q = (1/2, 0, 0)": [49, 84, 85, 96, 102, 121, 127, 129, 133, 138, 143, 148, 153, 155, 158, 161, 168, 179, 187, 190, 195, 205, 210, 211, 219, 222, 226, 233, 234, 244, 274, 293, 297, 303, 314, 320, 330, 368, 376, 380, 395, 396, 402, 404, 408, 419, 423, 430, 432, 439, 453, 466, 490, 494, 504, 507, 509, 520, 528, 531, 538, 547, 580, 601, 605, 609], "q = (1/2, 0, 1/2)": [70, 95, 102, 108, 116, 117, 121, 122, 124, 131, 141, 148, 150, 156, 163, 167, 171, 175, 181, 195, 198, 203, 206, 212, 221, 227, 230, 234, 246, 254, 263, 271, 284, 303, 320, 333, 337, 344, 351, 367, 392, 398, 401, 407, 412, 416, 420, 435, 440, 444, 448, 470, 484, 492, 499, 502, 510, 522, 535, 547, 553, 555, 569, 582, 607, 623]}, "dispersion_cm-1": {"(ζ, 0, 0)": {"ζ = 0": [0, 0, 0, 53, 118, 125, 126, 128, 131, 131, 135, 146, 155, 167, 169, 175, 177, 178, 183, 190, 202, 205, 212, 217, 226, 229, 234, 239, 245, 260, 273, 282, 284, 288, 312, 340, 341, 357, 368, 372, 400, 401, 403, 404, 407, 409, 423, 426, 435, 449, 452, 474, 497, 498, 502, 503, 506, 516, 525, 531, 536, 545, 570, 581, 598, 619], "ζ = 1/4*": [40, 49, 57, 81, 115, 119, 123, 128, 131, 133, 138, 145, 158, 160, 162, 170, 173, 178, 184, 191, 202, 205, 210, 214, 226, 229, 230, 238, 241, 244, 265, 283, 294, 302, 320, 329, 332, 363, 368, 381, 393, 400, 403, 405, 409, 417, 420, 427, 434, 442, 454, 470, 494, 497, 501, 502, 509, 517, 526, 531, 538, 557, 564, 593, 601, 616], "ζ = 1/2": [49, 84, 85, 96, 102, 121, 127, 129, 133, 138, 143, 148, 153, 155, 158, 161, 168, 179, 187, 190, 195, 205, 210, 211, 219, 222, 226, 233, 234, 244, 274, 293, 297, 303, 314, 320, 330, 368, 376, 380, 395, 396, 402, 404, 408, 419, 423, 430, 432, 439, 453, 466, 490, 494, 504, 507, 509, 520, 528, 531, 538, 547, 580, 601, 605, 609]}, "(0, ζ, 0)": {"ζ = 0": [0, 0, 0, 42, 118, 125, 126, 128, 131, 131, 134, 146, 155, 165, 169, 176, 177, 178, 183, 189, 202, 205, 212, 215, 227, 230, 234, 239, 246, 263, 273, 281, 284, 288, 312, 340, 341, 357, 367, 373, 400, 402, 403, 405, 407, 410, 423, 425, 434, 450, 451, 477, 497, 498, 502, 503, 506, 515, 522, 531, 536, 543, 570, 581, 598, 620], "ζ = 1/4*": [-28, 44, 53, 83, 118, 119, 122, 128, 130, 134, 138, 147, 157, 161, 163, 168, 172, 178, 184, 193, 202, 206, 209, 212, 226, 229, 234, 237, 242, 245, 264, 284, 294, 303, 320, 326, 334, 363, 369, 380, 392, 400, 402, 406, 407, 417, 421, 426, 433, 444, 454, 473, 493, 496, 501, 504, 511, 516, 524, 530, 533, 557, 566, 593, 600, 617], "ζ = 1/2": [-50, 83, 86, 96, 99, 122, 126, 130, 133, 139, 146, 149, 154, 155, 157, 162, 166, 178, 188, 194, 197, 204, 206, 212, 218, 226, 230, 233, 234, 238, 284, 286, 300, 306, 307, 325, 328, 368, 376, 380, 394, 394, 402, 405, 408, 419, 424, 428, 433, 439, 454, 469, 489, 495, 505, 507, 509, 521, 527, 530, 534, 548, 582, 600, 605, 609]}, "(0, 0, ζ)": {"ζ = 0": [0, 0, 0, 54, 118, 125, 126, 128, 131, 131, 135, 146, 154, 167, 169, 175, 177, 178, 183, 191, 202, 205, 212, 215, 227, 230, 234, 238, 245, 263, 273, 280, 284, 288, 312, 341, 341, 357, 367, 374, 400, 402, 403, 404, 407, 410, 423, 425, 434, 451, 452, 477, 497, 498, 502, 504, 506, 515, 520, 531, 536, 543, 570, 581, 599, 620], "ζ = 1/4*": [38, 48, 55, 82, 115, 120, 122, 128, 131, 134, 138, 146, 157, 161, 163, 170, 172, 178, 183, 192, 202, 204, 211, 214, 226, 228, 234, 237, 242, 245, 262, 285, 294, 304, 319, 325, 334, 363, 371, 381, 392, 400, 403, 405, 408, 417, 421, 426, 434, 445, 455, 473, 493, 495, 501, 505, 512, 517, 522, 530, 532, 557, 566, 592, 600, 616], "ζ = 1/2": [40, 83, 85, 95, 103, 123, 125, 131, 134, 139, 143, 149, 152, 154, 158, 163, 168, 178, 186, 191, 196, 203, 209, 215, 219, 227, 229, 230, 235, 237, 278, 292, 302, 305, 308, 320, 329, 369, 377, 381, 393, 395, 402, 404, 407, 420, 422, 428, 434, 440, 455, 470, 491, 494, 504, 508, 508, 522, 527, 529, 532, 548, 582, 598, 605, 609]}}, "density_of_states": {"bin_width_cm-1": 40, "percent_of_modes": [0, 1, 6, 14, 9, 12, 5, 6, 4, 6, 11, 4, 8, 7, 4, 3], "percent_imaginary": 0.9}, "mean_frequency_cm-1": null, "zero_point_energy_meV_per_atom": null, "vibrational_entropy_J_per_K_mol_atoms": null, "isochoric_heat_capacity_J_per_K_mol_atoms": null}, "ground_state": {"method": "r²SCAN+U", "program": "our DFT code", "energy_above_hull_meV_per_atom": 1, "magnetic_order": "antiferromagnetic", "kind_of_order_is_decided_in_this_method": false}, "notes_on_the_results": {"notes": ["There are imaginary modes at 4 of the 8 wavevectors that were calculated. The lowest calculated mode is 78i cm⁻¹ at q = (0, 1/2, 1/2). It has 46% of its kinetic energy on O, 37% on Co and 18% on Sr. O moves furthest. So the crystal would distort at 0 K, unless zero-point motion prevents it. Heat can make such a structure stable, which harmonic phonons can't show.", "The sums over the modes don't count as values, since they need every mode to be real. With every imaginary mode, which is 0.9% of all, taken as a real one of the same size, the sums over the zone give a mean frequency of 315 cm⁻¹, a zero-point energy of 58.6 meV per atom, and at 298 K an entropy of 21.1 and a heat capacity of 20.1 J/(K·mol of atoms).", "The forces are those of its calculated antiferromagnetic order at 0 K.", "Its d or f orbitals are ordered, and how its modes split depends on which of their states the search found.", "The remaining notes are on the crystal's structure and ground state.", "The crystal's structure is within 0.1 Å of space group R32.", "The crystal's relaxation began in space group R32 with 22 atoms in the primitive cell, and didn't keep that symmetry."]}, "run_times": {"this_property": ["Our DFT code, r²SCAN+U single point, 595 runs (spin-polarised): from 2.1 min (44 atoms, 48 k-points) to 9.3 min (88 atoms, 24 k-points) on 16 vCPUs (AMD EPYC), summing to 49 h.", "Our DFT code, PBEsol+U single point, 2 runs (44 atoms, 18 k-points, spin-polarised): 36 to 62 s each on 16 vCPUs (AMD EPYC).", "Our DFT code, PBEsol+U search for the lowest filling of the orbitals (44 atoms, 9 k-points, spin-polarised, light settings): 7.2 min on 16 vCPUs (AMD EPYC).", "Our DFT code, PBEsol+U relaxation, 2 runs (44 atoms, spin-polarised): 2.7 min (90 k-points, 2 steps) and 3.1 min (18 k-points, 12 steps) on 16 vCPUs (AMD EPYC).", "Our DFT code, PBEsol+U single point with band energies, 2 runs (44 atoms, 90 k-points, spin-polarised): 2.2 min (bands at 60 k-points) and 3.6 min (bands at 82 k-points) on 16 vCPUs (AMD EPYC).", "Our DFT code, PBEsol+U DFPT permittivity and Born charges with their ground state (44 atoms, 50 k-points, 72-point k-mesh for the field's response in a reduced basis, spin-polarised): 18 min on 32 vCPUs (AMD EPYC).", "phonopy, phonon spectrum and thermal properties from given force constants (22 atoms): 11 s on 4 vCPUs (AMD EPYC).", "phonopy, phonon density of states from given force constants (22 atoms): 5 s on 4 vCPUs (AMD EPYC).", "phonopy, phonon dispersion from given force constants (22 atoms): 2 s on 4 vCPUs (AMD EPYC).", "Together these used 805 vCPU-hours."]}}